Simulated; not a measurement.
{"material": "amorphous Si₅₄Al₂₅B₁₄Ti₇ oxide", "family": "silicate glasses and oxynitrides", "design": {"base": "Si", "second": "B", "second_percent": 14, "third": "Al", "third_percent": 25, "fourth": "Ti", "fourth_percent": 7, "nitrogen": 0}, "nominal_atomic_percent": {"Al": 8.91, "B": 4.99, "O": 64.35, "Si": 19.25, "Ti": 2.5}, "method": "One cell of this glass, which learned potentials quenched from the melt and DFT then relaxed. One cell's values scatter about the glass's. Springs kept the hot anions from pairing. So fast a quench leaves more disorder than a real glass has, and the composition may really crystallise or unmix. VASP then calculated the cells in r²SCAN+rVV10 at one k-point, without spin. A cell counts as relaxed if no force is over 0.15 eV/Å. A learned potential proposes how the ions follow a strain or a field, and directions in which it slides are pinned. That can leave one cell's modulus a fifth too high. The moduli are Voigt's averages, an upper bound. Neighbours are counted within 1.32 times the cation's usual distance to its three nearest anions, and their means are over the cations. The mean bond length averages each kind of bond's median. The formation energy is from the elements' crystals and molecules, whose runs had their own cutoff and k-meshes, with no correction. The electrons' responses are plain r²SCAN's. The spectrum is of independent electrons on a finer mesh, with the empty bands raised by HSE06's shift. Tauc's line is fitted where α is 30,000 to 100,000 per cm, and no gap is given where it ends well below the cells' lowest transitions. The index is at 633 nm, from ε∞ in a finite field, with that spectrum's dispersion.", "check_against_measurements": {"summary": "Against measurements on dense films and bulk glasses of oxides and oxynitrides, this method's mean error, and its root-mean-square error in a change, were: density 1% low and 5% (45 cases); Young's modulus 18% low and 21% (29 cases); index 1% high and 3% (34 cases); dielectric constant κ 3% low and 37% (76 cases); Tauc gap 13% low and 23% (31 cases, and 1 with no value). Over amorphous materials of all sorts, they were 1% high and 2% for 50 bond lengths, and 1% high and 13% for 53 coordination numbers. No formation energy or thermal conductivity was compared.", "properties": {"density": {"bar": "met", "least_change_taken_as_resolved": "12%"}, "Young's modulus": {"bar": "missed, with an error in a change of 21% (23% among films), against a bar of 11% and 64% for predicting no change", "least_change_taken_as_resolved": "26%"}, "refractive index": {"bar": "missed, with an error in a change of 4.1% among films, against a bar of 3.5% and 19% for predicting no change", "least_change_taken_as_resolved": "7%"}, "dielectric constant κ": {"bar": "missed, with an error in a change of 37% (45% among films), against a bar of 15% and 90% for predicting no change", "least_change_taken_as_resolved": "57%"}, "Tauc gap": {"bar": "missed, with an error in a change of 23%, against a bar of 9% and 39% for predicting no change", "least_change_taken_as_resolved": "26%"}, "mean bond length": {"bar": "missed, with an error in a change of 2.7% among films, against a bar of 2% and 22% for predicting no change", "least_change_taken_as_resolved": "4%"}, "mean coordination number": {"bar": "missed, with an error in a change of 13% (15% among films), against a bar of 10% and 69% for predicting no change", "least_change_taken_as_resolved": "17%"}}}, "atoms_in_the_cell": {"Al": 9, "B": 5, "O": 65, "Si": 19, "Ti": 3}, "density_g_per_cm3": 2.352, "youngs_modulus_gpa": 74.975, "mean_coordination": 4.028, "mean_bond_length_angstrom": 1.666, "formation_energy_ev_per_atom": -2.961, "bulk_modulus_gpa": 46.731, "shear_modulus_gpa": 30.414, "failures": [], "structure_from_the_learned_potential": {"cubic_cell_side_angstrom": 11.246, "positions_angstrom": {"Al": [[11.038, 2.868, 3.422], [10.643, 1.016, 10.477], [6.583, 1.945, 2.279], [10.079, 7.821, 3.382], [7.723, 5.826, 3.846], [6.143, 10.539, 6.642], [9.716, 4.204, 6.086], [6.857, 5.626, 0.79], [3.621, 4.881, 10.97]], "B": [[4.866, 3.522, 8.845], [8.475, 3.12, 4.269], [4.03, 0.348, 5.34], [0.314, 10.753, 8.208], [6.464, 1.449, 8.667]], "O": [[5.218, 5.051, 0.469], [4.177, 9.29, 2.259], [7.702, 2.344, 3.552], [9.641, 2.745, 10.262], [0.324, 4.818, 5.975], [8.982, 8.838, 4.185], [6.606, 0.484, 7.829], [9.378, 7.559, 8.468], [11.24, 7.023, 4.402], [9.224, 5.784, 6.622], [9.794, 2.864, 4.762], [4.143, 11.028, 9.66], [8.153, 4.378, 4.769], [4.69, 9.78, 7.302], [3.944, 6.548, 2.398], [6.986, 6.591, 7.873], [2.138, 5.908, 10.686], [0.987, 9.35, 10.991], [3.081, 4.028, 1.223], [3.796, 3.931, 9.518], [1.371, 10.479, 2.077], [2.5, 1.616, 8.774], [6.339, 9.284, 3.879], [7.216, 7.064, 4.871], [10.767, 8.537, 1.964], [4.601, 6.128, 6.718], [5.082, 2.097, 8.857], [4.895, 6.449, 9.368], [9.073, 0.529, 11.072], [5.426, 0.205, 5.299], [0.459, 7.206, 9.607], [6.703, 7.208, 0.063], [1.117, 2.3, 6.64], [9.801, 3.286, 7.585], [9.18, 6.317, 2.764], [6.539, 5.392, 2.577], [10.922, 5.869, 0.564], [1.307, 3.334, 4.166], [8.738, 5.089, 9.14], [7.38, 9.431, 6.234], [11.046, 0.525, 8.898], [4.039, 7.784, 0.077], [5.864, 0.388, 2.35], [11.209, 1.315, 2.769], [0.753, 1.096, 0.265], [4.969, 2.864, 2.284], [2.551, 1.55, 2.153], [2.353, 6.441, 5.365], [10.353, 4.001, 2.308], [3.438, 11.034, 4.284], [7.35, 2.019, 9.481], [2.985, 8.763, 9.114], [4.399, 4.924, 4.329], [2.024, 7.965, 1.389], [1.339, 10.964, 7.314], [8.448, 5.002, 0.658], [0.053, 4.545, 9.481], [11.11, 9.473, 8.377], [0.45, 7.262, 7.024], [5.747, 4.263, 8.153], [2.899, 4.115, 6.266], [5.611, 8.96, 9.617], [3.893, 1.833, 11.205], [3.439, 1.037, 6.379], [7.359, 2.378, 0.788]], "Si": [[3.642, 7.941, 1.71], [0.84, 9.154, 1.392], [0.747, 6.461, 5.655], [7.517, 8.661, 4.825], [8.56, 6.246, 7.982], [8.244, 1.873, 10.829], [1.123, 0.818, 1.814], [3.607, 5.445, 5.642], [0.506, 5.74, 10.444], [2.084, 1.155, 7.249], [3.772, 1.325, 9.696], [9.831, 3.884, 9.056], [5.457, 7.592, 10.423], [5.56, 5.888, 7.978], [10.925, 7.916, 8.268], [3.599, 2.483, 1.421], [9.742, 5.253, 1.556], [1.471, 3.571, 5.721], [4.363, 9.655, 8.828]], "Ti": [[2.115, 8.043, 10.477], [4.706, 4.899, 2.534], [5.084, 10.469, 3.416]]}}, "structure_relaxed_by_dft": {"cubic_cell_side_angstrom": 11.245, "positions_angstrom": {"Al": [[11.062, 2.879, 3.414], [10.64, 1.031, 10.477], [6.586, 1.954, 2.263], [10.07, 7.799, 3.38], [7.712, 5.817, 3.841], [6.131, 10.505, 6.66], [9.723, 4.219, 6.074], [6.851, 5.609, 0.788], [3.617, 4.881, 10.983]], "B": [[4.866, 3.534, 8.856], [8.492, 3.13, 4.247], [4.035, 0.362, 5.335], [0.327, 10.756, 8.215], [6.445, 1.441, 8.671]], "O": [[5.215, 5.037, 0.47], [4.165, 9.283, 2.27], [7.723, 2.372, 3.503], [9.64, 2.753, 10.251], [0.328, 4.824, 5.965], [8.969, 8.797, 4.196], [6.559, 0.455, 7.853], [9.393, 7.565, 8.47], [11.238, 7.018, 4.395], [9.231, 5.796, 6.61], [9.816, 2.887, 4.742], [4.09, 11.032, 9.632], [8.159, 4.381, 4.772], [4.679, 9.741, 7.3], [3.948, 6.536, 2.401], [6.995, 6.601, 7.872], [2.139, 5.902, 10.704], [0.982, 9.325, 10.999], [3.079, 4.027, 1.237], [3.798, 3.95, 9.528], [1.362, 10.473, 2.07], [2.49, 1.665, 8.761], [6.349, 9.289, 3.87], [7.169, 7.044, 4.862], [10.749, 8.525, 1.967], [4.601, 6.135, 6.725], [5.078, 2.103, 8.869], [4.9, 6.467, 9.37], [9.074, 0.543, 11.077], [5.431, 0.172, 5.308], [0.469, 7.19, 9.606], [6.692, 7.198, 0.083], [1.11, 2.301, 6.609], [9.804, 3.3, 7.57], [9.168, 6.3, 2.764], [6.54, 5.367, 2.57], [10.915, 5.874, 0.561], [1.331, 3.361, 4.149], [8.743, 5.097, 9.134], [7.36, 9.388, 6.253], [11.04, 0.522, 8.907], [4.022, 7.769, 0.09], [5.865, 0.394, 2.348], [11.216, 1.317, 2.778], [0.756, 1.111, 0.267], [4.975, 2.858, 2.278], [2.555, 1.544, 2.154], [2.363, 6.437, 5.351], [10.364, 3.998, 2.297], [3.442, 11.082, 4.254], [7.354, 2.016, 9.462], [2.979, 8.736, 9.113], [4.415, 4.906, 4.339], [2.011, 7.957, 1.415], [1.36, 10.976, 7.324], [8.445, 4.99, 0.648], [0.063, 4.539, 9.477], [11.148, 9.465, 8.382], [0.466, 7.251, 7.029], [5.755, 4.273, 8.162], [2.9, 4.122, 6.278], [5.587, 8.983, 9.652], [3.895, 1.832, 11.201], [3.451, 1.05, 6.381], [7.337, 2.396, 0.765]], "Si": [[3.628, 7.932, 1.723], [0.827, 9.142, 1.399], [0.757, 6.465, 5.648], [7.5, 8.638, 4.834], [8.568, 6.259, 7.975], [8.239, 1.883, 10.817], [1.126, 0.816, 1.815], [3.617, 5.445, 5.645], [0.51, 5.731, 10.447], [2.088, 1.173, 7.24], [3.752, 1.338, 9.688], [9.836, 3.89, 9.045], [5.45, 7.601, 10.44], [5.566, 5.901, 7.984], [10.943, 7.914, 8.274], [3.602, 2.477, 1.421], [9.738, 5.247, 1.548], [1.478, 3.582, 5.711], [4.341, 9.647, 8.829]], "Ti": [[2.117, 8.025, 10.477], [4.706, 4.888, 2.544], [5.087, 10.47, 3.409]]}}, "run_times": ["melt and quench on the learned potential PET-MAD-S 1.6 (with VASP's single points, to correct its pressure), 6 runs (98 to 101 atoms): 2,968 to 5,062 s each on 4 vCPUs (AMD EPYC, Intel Xeon).", "r²SCAN+rVV10 relaxation in VASP, 6 runs (98 to 101 atoms): 241 to 866 s each on 16 vCPUs (AMD EPYC, Intel Xeon).", "r²SCAN response to a field in VASP, 4 runs (98 to 101 atoms): 1,063 to 2,038 s each on 16 vCPUs (AMD EPYC, Intel Xeon).", "r²SCAN response to a field in VASP (again, by damped steps, as the Born charges had missed their sum rule), 4 runs (98 to 101 atoms): 1,653 to 2,384 s each on 16 vCPUs (AMD EPYC).", "r²SCAN+rVV10 force constants in VASP, 4 runs (98 to 101 atoms): 467 to 799 s each on 16 vCPUs (AMD EPYC).", "r²SCAN+rVV10 elastic constants in VASP, 6 runs (98 to 101 atoms): 798 to 1,429 s each on 16 vCPUs (AMD EPYC, Intel Xeon).", "HSE06 levels in VASP, 4 runs (98 to 101 atoms): 123 to 182 s each on 16 vCPUs (AMD EPYC, Intel Xeon).", "r²SCAN optical spectrum in VASP, 4 runs (98 to 101 atoms): 456 to 859 s each on 16 vCPUs (AMD EPYC)."]}